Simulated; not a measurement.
{"formula": "Nb2WMo", "space_group": "F-43m", "property": "orbital make-up of the electronic states", "method": {"name": "r²SCAN, with Löwdin's projections of the states", "program": "our DFT code", "known_error": "In our tests on 61 crystals, our DFT code and VASP agreed within 0.05 eV on a centre and 1 point on a share nine times in ten, but another choice of orbitals often changes a share by 10 to 60% of itself, and typically moves a centre by 0.1 eV, or by 0.3 for an early metal's d and 0.7 for a metal's p."}, "notes": ["Our DFT code projects the states on free atoms' orbitals, made orthogonal by Löwdin's method, and our own script averages over energy, so counts and shares are approximate.", "A shell's centre is the mean energy of the middle 80% of its filled states, over all its element's atoms, and its marks are the means around their 10% and 90% points. Its count includes its share of the bonds, so a formally empty shell has one too.", "Energies are from the Fermi level, and states are counted down to −17 eV. A shell may have gaps between its marks, so its centre is a mean and needn't be a level. Weight in a distant band can pull a mark far out, and the centre too.", "Densities of states are of both spins, and are converged to about 5%, except beside narrow peaks and in dips. Those at the Fermi level are averaged over about 0.1 eV, so beside a steep edge they take in its tail.", "The rest of the states lies in shells that aren't named, such as most elements' outer s, or in no orbital, as between the atoms. Most metals' empty p shells aren't projected on, so their neighbours' counts and shares take in part of that weight.", "These states are calculated without spin–orbit coupling, which would split W 5d."], "values": {"filled_shells": {"Nb 4d": {"electrons_per_atom": 4.3, "centre_eV": -2.01, "lower_mark_eV": -4.0, "upper_mark_eV": -0.4}, "W 5d": {"electrons_per_atom": 4.8, "centre_eV": -2.19, "lower_mark_eV": -3.8, "upper_mark_eV": -0.6}, "Mo 4d": {"electrons_per_atom": 5.2, "centre_eV": -2.21, "lower_mark_eV": -3.9, "upper_mark_eV": -0.6}}, "states_at_the_fermi_level_per_eV_per_atom": 0.58, "mean_states_per_eV_per_atom_in_ranges_from_the_fermi_level": {"−1.5 to 0 eV": 1.24, "−0.3 to 0 eV": 0.82, "0 to 0.3 eV": 0.52, "0 to 1.5 eV": 0.48}, "shares_at_the_fermi_level_percent": {"Nb 4d": 47, "Mo 4d": 18, "W 5d": 16, "the rest": 19}, "states_at_the_fermi_level_per_eV_per_atom_of_its_element": {"Nb 4d": 0.55, "W 5d": 0.38, "Mo 4d": 0.42}}, "structure": {"cell": {"a": 6.439}, "sites": [["Nb", "4a", 0, 0, 0], ["Nb", "4c", 0.25, 0.25, 0.25], ["W", "4b", 0.5, 0.5, 0.5], ["Mo", "4d", 0.75, 0.75, 0.75]], "relaxed_in": "r²SCAN", "starting_structure": "a calculated one from the Open Quantum Materials Database"}, "ground_state": {"method": "r²SCAN", "program": "our DFT code", "energy_above_hull_meV_per_atom": 25, "magnetic_order": "none"}, "notes_on_the_results": {"notes": ["Within 1.5 eV of the Fermi level the density of states, per eV and atom and averaged over about 0.1 eV, is highest (1.60) at −0.80 eV. It stays above half of that from −2.48 to −0.12 eV, which reaches beyond those 1.5 eV. Within 1.5 eV of the Fermi level it is lowest (0.33) at +0.75 eV.", "The remaining notes are on the crystal's structure and ground state.", "Another structure of this formula, one built by analogy with a form of Ta₂WMo, in space group Fm-3m, lies 10 meV per atom below the crystal."]}, "run_times": {"this_property": ["Our DFT code, r²SCAN single point with density of states (4 atoms, 10×10×10 k-mesh, 18×18×18 k-mesh for the density of states): 12 s on 4 vCPUs (AMD EPYC)."]}}